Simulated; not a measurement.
{"formula": "NaCrSeS", "space_group": "R3m", "property": "magnetic ground state among collinear orders", "method": {"name": "r²SCAN", "program": "dft", "known_error": "On insulators without a U in our tests, it told rightly whether a magnet has a net moment or is an antiferromagnet in 124 of 135, missed measured ordered moments by 0.4 μB on average, and gave an order to 9 of 22 that really have none. Its competing phases and elements may have used any of our builds. Put on one zero, their energies agreed within 0.13 meV per atom in nine of ten, but about one magnetic run in fifty ended in another state."}, "notes": ["The moments are spins alone, and a site's is that within a sphere whose radius is about 0.4 of its atom's shortest bond."], "caution": "Some of these results are doubtful; see the notes after them.", "structure": {"cell": {"a": 3.666, "c": 19.843}, "sites": [["Na", "3a", 0, 0, 0], ["Cr", "3a", 0, 0, 0.4909], ["Se", "3a", 0, 0, 0.2284], ["S", "3a", 0, 0, 0.7606]], "relaxed_in": "r²SCAN", "starting_structure": "a calculated one from the Open Quantum Materials Database"}, "values": {"magnetic_order": "ferromagnetic", "kind_of_order_is_decided_in_this_method": false, "net_moment_μB_per_formula_unit": 3.0, "magnetisation_T": 0.45, "site_moments_μB": {"Cr": 2.87, "Se": -0.1, "S": -0.06}, "list_of_orders": [{"order": "parallel spins", "energy_meV_per_magnetic_atom": 0}, {"order": "spins opposed in none of the Cr–Cr pairs at 3.67 Å, none at 6.35 Å and all at 6.94 Å", "energy_meV_per_magnetic_atom": 0.2}, {"order": "spins opposed in 1/3 of the Cr–Cr pairs at 3.67 Å, 2/3 at 6.35 Å and 1/6 at 6.94 Å", "energy_meV_per_magnetic_atom": 12.5}, {"order": "spins opposed in 2/3 of the Cr–Cr pairs at 3.67 Å, 1/3 at 6.35 Å and 1/3 at 6.94 Å", "energy_meV_per_magnetic_atom": 30}]}, "ground_state": {"method": "r²SCAN", "program": "dft", "energy_above_hull_meV_per_atom": 7}, "notes_on_the_results": {"notes": ["By their coarse meshes of k-points, the list's energies can be several meV off.", "The magnetic order is undecided, since the lowest states are too close to rank with confidence. One of them has opposed spins and no net moment, and the values are for another.", "This is the lowest state found from eight collinear starts. The list's distances and energies, per Cr, are from rougher runs with fewer k-points, on the structure relaxed from parallel spins. With the full k-points, and relaxed only where that promised a gain, the best other state lies 0.1 meV per Cr higher. The gap depends on the order: in r²SCAN and on the same k-points, another state, with opposed spins and no net moment, has a gap that is 0.20 eV wider. The list leaves out further states, from +30 up.", "Without a U, the gap in r²SCAN of a compound with moments on an open d shell can be several times too narrow."]}}